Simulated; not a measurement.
{"formula": "SrVAsO6", "space_group": "P-31c", "property": "Seebeck coefficient against doping and temperature", "of": {"carriers": "holes"}, "method": {"name": "Boltzmann equation at a constant relaxation time, on r²SCAN's bands with spin–orbit coupling", "program": "The DFT code and BoltzTraP2 26.3.1", "known_error": "In our only tests with gaps over 1 eV in r²SCAN, on three oxides and TiCoSb, whose gaps reach 2.2 eV, it fell short of all 14 measured coefficients, typically by a third. Our checks add no k-points between the lines that a note describes, so a value can occasionally be off by several times what they show, above all where many bands cross near an edge, as in a supercell."}, "notes": ["Each mass is that of one parabolic band with as many holes and the same conductivity or Seebeck coefficient.", "The values without an axis are for grains of all orientations side by side.", "While one sign of carrier conducts, the coefficient depends on how the relaxation time changes with energy, and not on its length. The second set of values has scattering in proportion to the density of states, which in doped crystals missed measurements by more, nearly always falling short, and sometimes had the wrong sign.", "Doping only moves the Fermi level in the static crystal's bands, which is crude at 10²¹ per cm³. Phonon drag and polarons are left out, and whether the crystal can be so doped or so heated isn't calculated.", "The remaining notes are on the crystal's structure and ground state.", "The gap in r²SCAN is typically 20 to 30% too narrow, by our tests."], "caution": "Some of these results are doubtful; see the notes after them.", "structure": {"cell": {"a": 4.949, "c": 10.742}, "sites": [["Sr", "2b", 0, 0, 0], ["V", "2c", "1/3", "2/3", 0.25], ["As", "2d", "2/3", "1/3", 0.25], ["O", "12i", 0.0063, 0.3917, 0.653]], "relaxed_in": "r²SCAN", "starting_structure": "a calculated one from the Alexandria database"}, "values": {"net_doping_per_cm3": [1e+18, 1e+19, 1e+20, 1e+21], "seebeck_coefficient_microvolt_per_K": {"300 K": [776, 577, 380, 192], "600 K": [854, 656, 457, 261], "900 K": [893, 695, 496, 299]}, "seebeck_coefficient_with_scattering_by_density_of_states_microvolt_per_K": {"300 K": [718, 520, 322, 134], "600 K": [815, 617, 419, 226], "900 K": [867, 672, 474, 278]}, "seebeck_coefficient_by_axis_microvolt_per_K": {"a": {"300 K": [778, 580, 383, 195], "600 K": [864, 665, 467, 272], "900 K": [905, 707, 509, 312]}, "c": {"300 K": [771, 573, 376, 186], "600 K": [836, 637, 439, null], "900 K": [null, null, null, null]}}, "conductivity_over_relaxation_time_1e18_per_ohm_m_s": {"300 K": [0.0054, 0.054, 0.54, 4.9], "600 K": [0.0035, 0.035, 0.35, 3.3], "900 K": [0.0027, 0.027, 0.27, 2.6]}, "conductivity_over_relaxation_time_by_axis_1e18_per_ohm_m_s": {"a": {"300 K": [0.0051, 0.051, 0.5, 4.6], "600 K": [0.0035, 0.035, 0.34, 3.3], "900 K": [0.0028, 0.028, 0.28, 2.8]}, "c": {"300 K": [0.0061, 0.061, 0.6, 5.4], "600 K": [0.0036, 0.036, 0.36, null], "900 K": [null, null, null, null]}}, "undoped_seebeck_coefficient_microvolt_per_K": {"900 K": -782}, "undoped_seebeck_coefficient_with_scattering_by_density_of_states_microvolt_per_K": {"900 K": -1098}, "undoped_seebeck_coefficient_by_axis_microvolt_per_K": {"a": {"900 K": -888}, "c": {"900 K": null}}, "undoped_conductivity_over_relaxation_time_1e18_per_ohm_m_s": {"900 K": 8.1e-05}, "undoped_conductivity_over_relaxation_time_by_axis_1e18_per_ohm_m_s": {"a": {"900 K": 0.00012}, "c": {"900 K": null}}, "undoped_carriers_of_each_sign_per_cm3": {"900 K": 4600000000000000.0}, "fermi_level_below_the_valence_band_top_eV": {"300 K": [-0.18, -0.12, -0.06, 0.01], "600 K": [-0.41, -0.29, -0.17, -0.05], "900 K": [-0.67, -0.49, -0.31, -0.12]}, "conductivity_mass_in_electron_masses": {"300 K": [5.2, 5.2, 5.3, 5.8], "600 K": [8.0, 8.0, 8.1, 8.5], "900 K": [10, 10, 10, 11]}, "seebeck_mass_in_electron_masses": {"300 K": [8.9, 8.9, 8.9, 8.9], "600 K": [8.2, 8.2, 8.1, 8.0], "900 K": [7.4, 7.4, 7.3, 7.2]}, "highest_power_factor_over_relaxation_time_1e10_W_per_m_K2_s": {"300 K": 18, "600 K": 23, "900 K": 24}, "doping_at_that_power_factor_per_cm3": {"300 K": 1e+21, "600 K": 1e+21, "900 K": 1e+21}, "seebeck_coefficient_at_that_power_factor_microvolt_per_K": {"300 K": 192, "600 K": 261, "900 K": 299}, "gap_of_these_bands_eV": 1.99}, "ground_state": {"method": "r²SCAN", "program": "dft", "energy_above_hull_meV_per_atom": 58, "magnetic_order": "none"}, "notes_on_the_results": {"notes": ["The holes are so heavy that they may hop rather than move in bands, which the calculation assumes.", "The bands have a gap of 1.99 eV, against a gap of 1.99 eV without spin–orbit coupling.", "Within 0.3 eV of their top, the valence bands have maxima at M (3 valleys), at Γ (one valley, 0.03 eV lower), at Γ (one valley, 0.05 eV lower), at L (one valley, 0.08 eV lower) and further off at other points. Valleys with a barrier of under 15 meV between them count as one. Where two bands cross, the interpolation can make the crossing look like a valley.", "The sums count the calculated bands' states within 1.2 eV of the band edges, with BoltzTraP2's limit on the Fermi function's argument (fd._FD_XMAX) set to 60. For the second set, our script finds the mean squared velocity at each energy in bins of 0.005 meV, on up to eight randomly shifted k-meshes.", "BoltzTraP2 interpolated the bands from 182 k-points that symmetry leaves distinct, and misses further points near the edges by about 3 meV. The crystal's lattice planes lie up to 10.7 Å apart, so each k-point near a band edge was put on a line of 16 across the zone, at right angles to those planes. As a check, the sums were repeated with lines of half as many, and with a Fourier series that is smoother from one line to the next, each time with other random shifts. That changes the given tables of Seebeck coefficients and conductivities by 5% or less, with a coefficient's size taken as at least 86 μV/K and at most 500. Any that it changes by over 5%, or doesn't give, is null, as is an axis's coefficient wherever its conductivity is. So is any mass or power factor that rests on one, or itself changes by over 10%, or whose best doping isn't settled.", "The undoped values hang on the gap, and the coefficient above all on the assumption that electrons and holes have the same relaxation time. At 900 K they hold only for a perfect crystal, since a real one's defects can outnumber so few carriers. At 300 and 600 K so few carriers cross the gap that they aren't given.", "The highest power factor is sought among the dopings of 10¹⁷ to 10²¹ per cm³ that give the coefficient the carriers' own sign, and leave the Fermi level within 0.5 eV of the gap. At 300, 600 and 900 K it is still rising at one of those limits."]}, "run_times": {"this_property": ["r²SCAN+SOC single point with band energies, 2 runs (18 atoms, 48 k-points): 13 s (bands at 35 k-points) and 25 s (bands at 54 k-points) on 16 vCPUs (AMD EPYC).", "r²SCAN+SOC single point with band energies (18 atoms, 48 k-points, bands at 135 k-points): 2.0 min on 16 vCPUs (Intel Xeon).", "BoltzTraP2, band interpolation and Boltzmann transport, 3 runs (18 atoms, 22 bands): from 23 s (94 irreducible k-points) to 28 s (182 irreducible k-points) on 4 vCPUs (AMD EPYC), summing to 75 s.", "BoltzTraP2, band interpolation and search for valleys (18 atoms, 22 bands, 53 irreducible k-points): 2 s on 4 vCPUs (Intel Xeon).", "Together these used 47 vCPU-minutes."]}}